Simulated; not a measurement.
{"formula": "Sr2Pd6Ge", "space_group": "C2/m", "property": "optical response and colour of a metal", "method": {"name": "r²SCAN", "program": "dft", "known_error": "In our tests on 21 metals, its reflectance near 633 nm missed the measured one by 4 percentage points in the median, but by 19 to 28 in copper, TiN and AuAl₂, and in an earlier test by 38 in VN."}, "notes": ["The spectrum is that of independent particles, without local fields or spin–orbit coupling. The free electrons' damping isn't calculated, but taken as 0.1 eV. The transitions between bands are smeared by 0.1 eV, and their lifetimes, which would smooth peaks and dips, are left out.", "A reflectance is a flat surface's at normal incidence, and the colour is that of its mirror reflection in daylight. They and ε are means over polarisations. The film is free-standing and has that mean ε, and the sunlight is AM1.5G. The sphere is far smaller than the wavelength, and a value for a range is a mean over photon energy.", "The lowest plasmon is taken as the first energy at which ε₁ rises through zero with an ε₂ under 2, or under 5 if that zero is sharp."], "structure": {"cell": {"a": 10.046, "b": 5.778, "c": 6.14, "beta": 105.5}, "sites": [["Sr", "4i", 0.3617, 0, 0.1692], ["Pd", "4i", 0.1155, 0, 0.6893], ["Pd", "8j", 0.1385, 0.2543, 0.3127], ["Ge", "2a", 0, 0, 0]], "relaxed_in": "r²SCAN", "starting_structure": "a calculated one from the Alexandria database"}, "values": {"unscreened_plasma_energy_of_free_electrons_eV": 3.5, "least_unscreened_plasma_energy_over_polarisations_eV": 3.14, "polarisation_of_plasmon_and_onset": "in the direction in which the crystal conducts best", "lowest_plasmon_eV": null, "interband_onset_eV": null, "reflectance_percent": {"450 nm": 49, "550 nm": 52, "633 nm": 55, "650 nm": 55}, "permittivity_at_633_nm": {"ε1": -3.8, "ε2": 16}, "interband_ε2": {"0.5 eV": 58, "0.75 eV": 55, "1 eV": 34, "1.25 eV": 29, "1.5 eV": 21, "2 eV": 15, "3 eV": 9.3, "5 eV": 5.3}, "plasmonic_quality_−ε1/ε2_at_633_nm": 0.24, "colour_CIELAB": {"L*": 77, "a*": 2, "b*": 3, "C*": 4}, "sunlight_absorbed_by_an_opaque_piece_percent": 42, "daylight_through_a_10_nm_film_percent": 32, "width_of_hyperbolic_range_eV": 0.0, "absorption_of_a_small_sphere_in_water_um2_per_um3": {"400 to 700 nm": 21, "700 to 1350 nm": 5.7}, "mean_interband_ε2_from_800_to_2500_nm": 39}, "ground_state": {"method": "r²SCAN", "program": "dft", "energy_above_hull_meV_per_atom": 24, "magnetic_order": "none"}, "notes_on_the_results": {"notes": ["The free electrons' plasma energy is 3.50 eV (4.1 at 45° from a, 3.2 at 29° from c and 3.1 along b). The plasmon is given for light polarised in the direction in which the crystal conducts best. That polarisation's ε₁ first rises through zero at 7.38 eV, but with an ε₂ of 2.3 that is too damped to count as a plasmon. With such a loss a zero counts only if its width is under a fifth of its energy, and this one's width is 6.92 eV. That polarisation has no plasmon up to 24 eV.", "Up to 8 eV, the mean ε₂ of the transitions between bands has a local peak of 64 at 0.6 eV. For light polarised in the direction in which the crystal conducts best, the ε₂ of the transitions between bands is already over 1 at 0.3 eV, the lowest energy that is looked at, so no onset is given.", "At 633 nm, depending on the polarisation, the reflectance runs from 51 to 59%, a contrast of 8 points.", "The absorption of a small sphere of it in water has no strong, clear peak between 0.5 and 5 eV, but rises to 76 μm² per μm³ by 5 eV. The sphere's plasmon needs ε₁ near −3.5 and a small ε₂.", "From 0.33 eV to 1.20 eV, ε₁ is negative for one polarisation and positive for another, and that is the widest of several such stretches. But to count as hyperbolic it has to be larger in size than ε₂ in both, and no such range is 0.05 eV wide. Within that stretch it comes nearest at 0.44 eV, where ε is −38 + 66i nearly perpendicular to the bc plane and 46 + 89i at 3° from c.", "The remaining notes are on the crystal's structure and ground state.", "The crystal lies 24 meV per atom above another structure of this formula, one built by analogy with a form of Ac₂Pd₆Ge, in space group Fm-3m."]}, "run_times": {"this_property": ["r²SCAN single point with independent-particle optics (9 atoms, 384 k-points, 164 bands, k·p interpolation between the k-points): 4.5 min on 4 vCPUs (AMD EPYC)."]}}